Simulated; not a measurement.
{"reaction": "Te(OEt)2 → Te(OEt) + OEt", "what": "Loss of OEt from diethoxotellurium as a radical, in the gas", "ligands": {"OEt": "ethoxo"}, "about": "Each species is calculated as one uncharged molecule in vacuum, in its lowest form found, whatever its form in a real solid, liquid or vapour. Molecules are chosen to fill series, and some have never been made.", "series": ["Loss of OEt from M(OEt)2 as a radical, in the gas", "Loss of X from TeX2 as a radical, in the gas", "Loss of OEt from Te(OEt)Z as a radical, in the gas"], "method": {"program": "The DFT code, in Gaussian basis sets, with all electrons and scalar relativity (X2C).", "structures": "Shapes, conformers and spins were searched with the learned potential OrbMol-v2. The lowest few of each spin were then relaxed in PBE0-D3(BJ), which also gave the harmonic vibrations. That used x2c-TZVPPall on C and H, and the energies' basis on other atoms.", "energies": "Single points on those structures, each with a search for lower electronic states, in x2c-TZVPPall (quadruple zeta from K on) with added diffuse functions, and with no counterpoise correction. Open shells are unrestricted, and so is a singlet where that lowers it. Each species has the spin that is lowest in ωB97M-V, which is the main method. ωB97M(2) is a double hybrid.", "CCSD(T)": "On restricted Hartree–Fock orbitals, in x2c-TZVPPall, plus MP2's change on going to x2c-QZVPPall with added diffuse functions. Hf to Hg instead have cc-pwCVTZ-PP and cc-pwCVQZ-PP, with core potentials. The valence is correlated, with any shells just under it, and the rest is frozen. It isn't extrapolated to a complete basis.", "thermal_terms": "An ideal gas at 1 bar, of rigid rotors with PBE0-D3(BJ)'s unscaled harmonic vibrations. The entropy of modes under about 100 cm⁻¹ is damped by Grimme's formula. Only one conformer counts, so entropies and free energies of floppy molecules are rough. All the methods share these terms, and the spin–orbit shift.", "charges_and_bond_orders": "Intrinsic charges and spin populations come from the DFT code's own form of intrinsic atomic orbitals, and bond orders are Wiberg–Mayer indices in similar orbitals.", "spin_orbit_coupling": "Its shift is that of self-consistent two-component PBE0, in a triple-zeta basis with spin–orbit core potentials on heavy atoms. A light degenerate radical has its first-order lowering instead, and a free F, Cl or Br atom has its hydride's shift plus that lowering (an atom's from the DFT code's built-in PBE atom)."}, "check_against_measurements": "This reaction counts as unchecked, as the check had too few cases like it. On 36 measured main-group bond enthalpies (nearly all to H, halogens or alkyls, and none of them to Ga or In), ωB97M-V is off by a mean of 10 kJ/mol (3.1%), and passes the marks that were set beforehand.", "check_of_the_search": "Of 139 random reactions that were searched again, with 2.5 times the effort and other random starts, 0 of 263 species and 2 of 32 saddles came out over 4 kJ/mol lower. The largest fall in a barrier was 41 kJ/mol (13%). The reaction enthalpies moved by a mean of 0.1 kJ/mol (0.04%). That leaves out 1 whose repeat hadn't ended.", "products_less_reactants": {"enthalpy_at_298_K_kJ_per_mol": {"ωB97M-V": 229.5, "PBE0-D3(BJ)": 220.5, "r²SCAN-D4": 216.3, "ωB97M(2)": 242.9, "CCSD(T)": 243.4}, "agreement": "The 5 values agree on its sign. They span 27 kJ/mol, or 12% of ωB97M-V's.", "its_parts_kJ_per_mol": {"ωB97M-V electronic energy": 255.5, "spin–orbit shift": -11.6, "PBE0-D3(BJ) zero-point energy": -16.6, "heating to 298 K": 2.2}, "PBE0-D3(BJ)_entropy_at_298_K_J_per_mol_K": 201, "ωB97M-V_Gibbs_energy_at_1_bar_kJ_per_mol": {"298 K": 170, "500 K": 127, "700 K": 85}, "D3(BJ)_dispersion's_part_of_PBE0's_value_kJ_per_mol": 12.7}, "the_broken_bond_in_PBE0-D3(BJ)": {"ligand": "OEt", "distances_Å": {"Te–O": 1.944}, "bond_order": 0.82, "relaxed_force_constant_N_per_m": 321, "ligand's_intrinsic_charge_e": -0.42, "ligand's_Bader_charge_e": -0.56, "electronic_energy_to_part_the_unrelaxed_fragments_kJ_per_mol": 254, "their_relaxation_afterwards_kJ_per_mol": {"the rest": 0, "the ligand": -8}}, "ceilings_on_the_rate": {"method": "A rough ceiling, as no path was searched: the equilibrium constant, times the rate at which the two products would rejoin if every collision of hard spheres 5 Å across did so, and at most kT/h. A barrier to rejoining, a change of spin or the need to line up makes the real rate lower, perhaps by powers of ten. It's the forward rate alone, in the high-pressure limit, so a small molecule at a reactor's pressure can be far slower, and a surface far faster. The rates aren't checked against measurements, and an error of 10 kJ/mol changes one 8-fold at 300 °C. The methods share their entropies, whose error can be tenfold too, and isn't in the spread.", "200 °C": {"log10_of_the_rate_per_s": {"ωB97M-V": -4.9, "PBE0-D3(BJ)": -3.9, "r²SCAN-D4": -3.4, "ωB97M(2)": -6.3, "CCSD(T)": -6.4}, "spread_across_methods_in_powers_of_ten": 3.0, "in_ωB97M-V": {"set_by": "the products' parting", "ΔH_kJ_per_mol": 228, "log10_of_the_prefactor_of_exp(−ΔH/RT)_per_s": 20.4}}, "300 °C": {"log10_of_the_rate_per_s": {"ωB97M-V": -0.4, "PBE0-D3(BJ)": 0.4, "r²SCAN-D4": 0.8, "ωB97M(2)": -1.6, "CCSD(T)": -1.7}, "spread_across_methods_in_powers_of_ten": 2.5, "in_ωB97M-V": {"set_by": "the products' parting", "ΔH_kJ_per_mol": 228, "log10_of_the_prefactor_of_exp(−ΔH/RT)_per_s": 20.3}}, "400 °C": {"log10_of_the_rate_per_s": {"ωB97M-V": 2.7, "PBE0-D3(BJ)": 3.4, "r²SCAN-D4": 3.7, "ωB97M(2)": 1.7, "CCSD(T)": 1.6}, "spread_across_methods_in_powers_of_ten": 2.1, "in_ωB97M-V": {"set_by": "the products' parting", "ΔH_kJ_per_mol": 227, "log10_of_the_prefactor_of_exp(−ΔH/RT)_per_s": 20.3}}}, "species": [{"species": "Te(OEt)2", "name": "diethoxotellurium", "formula": "C4H10O2Te", "spin": "singlet", "starts_relaxed": {"by the learned potential": 36, "by DFT, until clearly higher": 3}, "in_PBE0-D3(BJ)": {"bonds_to_the_centre": [{"ligand": "OEt", "count": 2, "distances_Å": {"Te–O": 1.944}, "bond_order": 0.82, "relaxed_force_constant_N_per_m": 321, "ligand's_intrinsic_charge_e": -0.42}], "angles_degrees": {"O–Te–O": [101]}, "centre's_charge_e": {"intrinsic": 0.83, "Bader": 1.12}, "dipole_moment_D": 0.18, "highest_filled_level_eV": -6.04, "orbital_gap_eV": 4.71, "zero_point_energy_kJ_per_mol": 369.0, "entropy_at_298_K_J_per_mol_K": 410, "strongest_harmonic_infrared_bands_[cm⁻¹,km/mol]": [[568, 70], [905, 65], [1078, 171], [1089, 82], [3023, 105]], "atoms_Å": "Te 0.000 0.000 0.000; C -1.350 2.585 -2.057; C 0.051 2.022 -2.093; O 0.078 0.620 -1.841; H -1.789 2.471 -1.064; H -1.989 2.068 -2.775; H -1.335 3.647 -2.308; H 0.693 2.547 -1.376; H 0.491 2.145 -3.086; C -3.060 -0.960 -1.566; C -2.718 -1.038 -0.098; O -1.915 0.059 0.330; H -3.567 -0.021 -1.792; H -2.158 -1.018 -2.178; H -3.719 -1.785 -1.844; H -3.623 -0.987 0.514; H -2.215 -1.985 0.129"}}, {"species": "Te(OEt)", "name": "ethoxotellurium", "formula": "C2H5OTe", "spin": "doublet", "⟨S²⟩_in_ωB97M-V": 0.754, "starts_relaxed": {"by the learned potential": 24, "by DFT, until clearly higher": 2}, "in_PBE0-D3(BJ)": {"bonds_to_the_centre": [{"ligand": "OEt", "count": 1, "distances_Å": {"Te–O": 1.942}, "bond_order": 0.99, "relaxed_force_constant_N_per_m": 346, "ligand's_intrinsic_charge_e": -0.34}], "centre's_charge_e": {"intrinsic": 0.34, "Bader": 0.5}, "centre's_intrinsic_spin_population": 0.86, "dipole_moment_D": 1.42, "highest_filled_level_eV": -6.06, "orbital_gap_eV": 2.47, "zero_point_energy_kJ_per_mol": 183.3, "entropy_at_298_K_J_per_mol_K": 331, "strongest_harmonic_infrared_bands_[cm⁻¹,km/mol]": [[591, 38], [1077, 97], [1108, 30], [3034, 41], [3123, 28]], "atoms_Å": "Te 0.000 0.000 0.000; C 1.493 0.626 -3.152; C 2.028 -0.278 -2.068; O 1.767 0.243 -0.769; H 0.404 0.692 -3.090; H 1.910 1.629 -3.057; H 1.754 0.232 -4.137; H 3.117 -0.356 -2.130; H 1.609 -1.286 -2.162"}}, {"species": "OEt", "name": "ethoxyl radical", "formula": "C2H5O", "smiles": "CC[O]", "spin": "doublet", "⟨S²⟩_in_ωB97M-V": 0.754}], "run_times": ["search over shapes, conformers and spins, with the learned potential OrbMol-v2, 3 runs (8 to 17 atoms): 22 to 132 s each on 4 vCPUs (AMD EPYC).", "PBE0-D3(BJ) relaxations and vibrations, in the DFT code (17 atoms): 252 s on 8 vCPUs (AMD EPYC).", "single points in four functionals, with PBE0's charges and bond orders, in the DFT code (17 atoms): 191 s on 8 vCPUs (AMD EPYC).", "PBE0-D3(BJ) relaxations and vibrations, in the DFT code, 2 runs (8 to 9 atoms): 45 to 382 s each on 4 vCPUs (AMD EPYC).", "single points in four functionals, with PBE0's charges and bond orders, in the DFT code, 2 runs (8 to 9 atoms): 31 to 135 s each on 4 vCPUs (AMD EPYC).", "PBE0 single points without and with spin–orbit coupling, in the DFT code, 3 runs (8 to 17 atoms): 19 to 56 s each on 4 vCPUs (AMD EPYC).", "CCSD(T) in a triple-zeta basis, and MP2 in a quadruple-zeta one, in the DFT code (17 atoms): 293 s on 16 vCPUs (AMD EPYC).", "CCSD(T) in a triple-zeta basis, and MP2 in a quadruple-zeta one, in the DFT code, 2 runs (8 to 9 atoms): 27 to 226 s each on 8 vCPUs (AMD EPYC).", "PBE0-D3(BJ) single points of the two unrelaxed fragments, in the DFT code (9 atoms): 17 s on 4 vCPUs (AMD EPYC)."]}